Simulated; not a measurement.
{"formula": "CsVO3", "space_group": "Pbcm", "property": "relaxed structure and ground state", "method": {"name": "PBEsol", "program": "dft", "in_general": "The crystal is relaxed with density functional theory in a plane-wave PAW code, using PBEsol, a GGA functional, with spin. DFT starts from a learned potential's guess (PET-MAD or PET-OMat) where that lies near the starting structure, and from the starting structure too where the guess goes far. A few collinear magnetic orders are tried wherever a moment survives, and the relaxation keeps the starting symmetry unless such an order lowers it. All this is at 0 K, for perfectly ordered crystals, without zero-point energy, spin–orbit coupling, a Hubbard U or long-range dispersion forces."}, "values": {"volume_Å3_per_atom": 19.0, "density_g_per_cm3": 4.05, "formation_energy_eV_per_atom": -2.396, "band_gap_eV": 3.11, "least_direct_gap_eV": 3.12, "magnetic_order": "none"}, "structure": {"cell": {"a": 5.416, "b": 12.168, "c": 5.766}, "sites": [["Cs", "4d", 0.09, 0.0973, 0.25], ["V", "4d", 0.4497, 0.8286, 0.25], ["O", "4c", 0.4572, 0.25, 0], ["O", "4d", 0.149, 0.8483, 0.25], ["O", "4d", 0.409, 0.4475, 0.25]], "relaxed_in": "PBEsol", "starting_structure": "a measured one from the Crystallography Open Database", "before_relaxation": {"space_group": "Pbcm", "cell": {"a": 5.393, "b": 12.249, "c": 5.786}, "sites": [["Cs", "4d", 0.0817, 0.099, 0.25], ["V", "4d", 0.4511, 0.8277, 0.25], ["O", "4c", 0.4545, 0.25, 0], ["O", "4d", 0.1512, 0.8459, 0.25], ["O", "4d", 0.4099, 0.4467, 0.25]]}}, "measured": ["Measured at an unlisted temperature: a = 5.393 Å, b = 12.249 Å and c = 5.786 Å (Hawthorne and Calvo, Journal of Solid State Chemistry 22, 157, 1977; COD 1527493). The relaxed volume is 0.6% smaller. In the measured cell, the relaxed fractional coordinates put every atom within 0.05 Å of its measured place."], "notes_on_the_results": {"notes": ["Relaxed CsVO₃: space group Pbcm, 20 atoms in the primitive cell, 19.00 Å³ per atom, 4.05 g/cm³", "Neighbours: Cs has 10 O at 3.05 to 3.41 Å. V has 4 O (1 at 1.64, 1 at 1.65 and 2 at 1.80 Å) [VO₄ tetrahedron, uneven bonds]. O1 has 2 V at 1.80 Å (147° apart) and 2 Cs at 3.08 Å. O2 has 1 V at 1.65 Å and 4 Cs (1 at 3.05, 2 at 3.23 and 1 at 3.32 Å). O3 has 1 V at 1.64 Å and 4 Cs (1 at 3.26, 1 at 3.27 and 2 at 3.41 Å). The shortest V–V distance is 3.46 Å, Cs–V 3.76 Å and Cs–Cs 3.86 Å.", "Formation energy: −2.396 eV per atom, from bcc Cs (space group Im-3m), bcc V (space group Im-3m) and O₂ molecules.", "Magnetism: no moments survive from a start with parallel spins.", "Band gap (PBEsol): 3.11 eV, indirect, from a point near k = (0.5, 0, 0.33) to the zone-boundary point k = (0.5, 0, 0). The least direct gap is 3.12 eV, at the zone-boundary point k = (0.5, 0, 0). Here k is in the reciprocal axes of the conventional cell."]}, "run_times": {"this_calculation": ["PBEsol single point, 2 runs (20 atoms): 14 s (100 k-points) and 17 s (24 k-points, spin-polarised) on 4 vCPUs (AMD EPYC).", "PBEsol relaxation (20 atoms, 24 k-points, 7 steps): 20 s on 4 vCPUs (AMD EPYC).", "PBEsol single point with band energies (20 atoms, 24 k-points, bands at 58 k-points): 11 s on 16 vCPUs (Intel Xeon).", "PBEsol single point with band energies (20 atoms, 24 k-points, bands at 23 k-points): 15 s on 4 vCPUs (AMD EPYC).", "Together these used 7.3 vCPU-minutes."]}}